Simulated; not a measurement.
{"material": "amorphous SiO₂/largely crystalline HfO₂ with an oxide layer of 50% Ca and 50% Ce, at 10.9×10¹⁴ cations/cm²", "family": "thinner and thicker dipole layers between amorphous silica and largely crystalline hafnia", "design": {"dopant": "Ca", "codopant": "Ce", "share": 50, "cations": 12}, "added_cations_1e14_per_cm2": {"Ca": 5.44, "Ce": 5.44}, "method": "Learned potentials made this structure. NEP89 quenched the two films, and PET-MAD relaxed them, and then, with every mass set to 25 u, melted the middle of the stack at 5000 K, held it at 3200 K for 4.5 ps, cooled it to 1400 K in 9 ps and then to 100 K, and relaxed it. r²SCAN at 500 eV (PAW, Γ point, dipole correction) then relaxed it for up to 12 steps, towards 0.12 eV/Å. Atoms tagged 0 stayed where the potentials put them, and those tagged 2 moved as one body. The undoped stacks' and crystalline oxides' values were calculated beforehand in the DFT code, with the same PAW files. A threshold shift is the vacuum step of a blank, which is the same stack with a layer of HfO₂, less this stack's. The blank's layer has as many cations as this one. What HSE06 adds to the blank is taken from a blank with eight. No cell was tested for whether bonds still join the silica to the hafnia.", "check_against_measurements": "At this dose the method failed its check. With La, Al and Y, mean shifts from the blank were 0.37 V off, where predicting no shift gives 0.29, though the three came out in the measured order. From the stack with no layer, which wasn't the check's zero, they were 0.20 V off. The measured values were interpolated or scaled from other doses, and the other elements and quantities are unchecked at this one. No measured shift was compared for Ca. No measured shift was compared for Ce.", "limits": "There is no silicon channel, gate metal or fixed charge, and the layer was put at the interface by hand. The potentials have no explicit long-range electrostatics. PET-MAD's energies favour large dipoles more than r²SCAN's do, so it probably exaggerates differences between layers. The slab's free faces can set its gap. The melt's height is fixed by an assumed volume for each oxide, which the added thickness mostly repeats.", "note": "This is one small glass. Its step scatters from glass to glass by 0.6 to 1.2 V, depending on the layer, so only the mean of many is a prediction. A state's shares are as the DFT code divides it among the atoms, and another division would give other shares.", "zero_of_the_shifts": "The blank only adds HfO₂ to HfO₂, which should shift nothing, yet its vacuum step lies 0.41 ± 0.05 V from that of the stack with no layer, for an unknown cause. So the zero of these shifts is unsure by about that much, and those from the blank were mostly more negative than the measured ones.", "threshold_shift_of_all_cells_V": {"mean": -0.842, "standard_error": 0.06, "cells": 122, "mean_from_the_stack_with_no_layer": -0.416}, "r2SCAN": {"vacuum_step_hafnia_less_silica_eV": -0.061, "slab_gap_eV": 0.856, "highest_filled_state_shares": {"O": 0.95, "Si": 0.0, "Hf": 0.04, "Ce": 0.01, "Ca": 0.0}, "lowest_empty_state_shares": {"O": 0.04, "Si": 0.0, "Hf": 0.0, "Ce": 0.96, "Ca": 0.0}, "threshold_shift_V": -1.784, "largest_force_left_eV_per_angstrom": 0.073, "dopants": {"Ca": {"effective_coordination_number": 4.99, "oxygen_bond_angstrom": 2.401, "share_of_its_oxygens_on_Si": 0.56, "share_of_its_oxygens_on_Hf": 0.44}, "Ce": {"effective_coordination_number": 4.59, "oxygen_bond_angstrom": 2.191, "share_of_its_oxygens_on_Si": 0.19, "share_of_its_oxygens_on_Hf": 0.73}}, "Si_O_Si_bridges": 40, "oxygens_on_one_Si": 16, "O_O_bonds": 0}, "structure_from_the_learned_potentials": {"cell_angstrom": [10.5, 10.5, 30.0], "elements": "O O Si O O O O Si Si O O Si O O O Si O O Si Si Si O O Si O O O Si O O Si Si O O O O O Si Si O O O Si Si O O Si O O Si O O O O O O O O O Si O Si Si O O O O Si Si O O Si O Hf O Hf O Hf Hf O O Hf Hf O O O O Hf O O O O O O O Hf O Hf O Hf O Hf O O Hf O O Hf O O O Hf O Hf O O O O O Hf O O O Hf O O O O Hf Hf O Hf Hf Hf O O O Hf O O O O O Hf Ce O Ce Ce Ca O Ce Ca O Ca O O O Ca O O O Ce O O Ce O O O O Ca O O O Ca", "tags": "011101000101001110010010000011001100010010101110111010100001101011110111112211121121222211222112111112122111222222221111121112121221121222211222111111111111111111111111111111", "positions_angstrom": [[2.293, 9.936, 7.066], [7.9, 0.56, 9.677], [5.528, 7.711, 11.963], [2.785, 5.369, 10.651], [10.026, 10.475, 7.271], [1.053, 6.232, 12.377], [7.614, 9.796, 5.962], [3.198, 8.731, 6.471], [0.568, 2.601, 8.539], [6.992, 3.067, 14.505], [9.346, 1.275, 5.174], [4.224, 10.456, 11.515], [1.461, 1.271, 8.547], [9.196, 4.045, 5.306], [6.923, 4.927, 12.502], [6.925, 6.488, 9.516], [6.86, 8.328, 12.591], [6.15, 9.936, 8.118], [1.002, 10.329, 7.965], [7.96, 4.408, 11.375], [3.392, 6.002, 7.348], [3.493, 7.612, 7.624], [9.47, 4.812, 11.756], [0.441, 7.893, 5.671], [5.853, 1.203, 6.156], [0.282, 7.858, 7.313], [1.754, 5.787, 7.414], [6.083, 5.442, 6.613], [8.02, 7.599, 9.729], [5.482, 0.39, 10.611], [0.398, 6.431, 8.123], [9.341, 2.633, 6.095], [7.44, 4.979, 9.963], [4.004, 3.205, 10.469], [2.081, 8.043, 5.399], [0.166, 2.857, 6.997], [4.703, 9.292, 5.99], [3.047, 4.111, 9.576], [6.062, 10.117, 6.501], [10.09, 9.16, 5.09], [4.18, 0.799, 12.894], [6.029, 2.026, 8.617], [6.669, 9.043, 17.866], [9.2, 10.286, 5.866], [0.811, 9.462, 9.359], [1.544, 3.721, 9.146], [1.641, 9.373, 10.741], [9.614, 5.577, 7.527], [9.154, 0.666, 11.813], [3.698, 0.711, 14.51], [9.808, 2.371, 9.561], [6.267, 6.156, 8.056], [4.774, 6.679, 13.004], [4.55, 5.86, 6.146], [2.822, 10.494, 10.728], [10.116, 6.56, 5.159], [7.469, 5.895, 5.84], [5.995, 3.833, 6.617], [8.076, 2.392, 7.074], [6.349, 0.575, 9.254], [4.411, 8.905, 11.928], [9.087, 5.544, 5.951], [8.78, 1.613, 10.554], [3.85, 4.76, 8.317], [2.315, 7.873, 10.828], [2.078, 7.126, 15.513], [5.643, 6.841, 10.571], [1.593, 6.432, 10.865], [6.465, 2.39, 7.099], [7.824, 2.757, 11.286], [0.45, 6.44, 9.723], [10.07, 5.705, 13.0], [6.436, 4.595, 21.263], [8.17, 8.805, 20.532], [4.781, 0.596, 22.901], [8.273, 1.858, 24.48], [1.086, 5.799, 18.662], [1.84, 2.335, 16.791], [5.005, 3.224, 20.404], [6.519, 3.009, 24.908], [5.204, 5.259, 18.968], [6.772, 5.689, 17.484], [10.019, 4.444, 23.377], [9.151, 1.812, 17.311], [4.78, 5.846, 22.895], [10.026, 0.567, 24.854], [1.269, 0.601, 22.896], [4.775, 7.105, 24.477], [1.514, 2.181, 18.793], [2.838, 8.001, 18.057], [10.028, 8.259, 24.906], [8.276, 8.574, 23.093], [4.777, 8.573, 23.088], [3.085, 9.94, 21.173], [10.406, 2.002, 20.808], [4.773, 1.858, 24.48], [6.302, 1.83, 21.182], [4.86, 6.215, 20.804], [5.558, 9.556, 18.947], [8.467, 1.465, 21.049], [7.187, 10.378, 17.029], [1.27, 1.858, 24.478], [8.177, 2.873, 19.577], [1.27, 3.325, 23.087], [1.272, 7.109, 24.473], [9.642, 9.966, 21.335], [9.871, 4.563, 21.159], [7.184, 1.704, 18.161], [6.529, 0.568, 24.851], [4.772, 3.32, 23.085], [3.022, 5.816, 24.839], [10.025, 9.696, 23.38], [8.268, 5.851, 22.896], [3.021, 4.439, 23.374], [8.27, 3.324, 23.089], [1.264, 5.849, 22.893], [8.163, 0.317, 19.471], [3.628, 4.548, 21.102], [0.156, 8.409, 16.982], [5.214, 3.362, 15.644], [3.219, 7.244, 20.643], [3.023, 8.256, 24.905], [3.493, 1.842, 20.673], [4.951, 0.242, 20.552], [8.381, 5.359, 18.76], [6.523, 5.816, 24.853], [6.754, 7.167, 20.687], [6.523, 8.258, 24.91], [2.087, 8.856, 16.518], [6.528, 9.691, 23.382], [8.281, 0.6, 22.898], [1.645, 0.893, 20.585], [8.234, 5.713, 20.719], [6.521, 4.443, 23.379], [6.546, 9.738, 21.364], [10.02, 3.01, 24.906], [3.023, 0.567, 24.847], [8.274, 7.106, 24.481], [3.022, 3.008, 24.905], [5.366, 5.361, 16.018], [8.127, 8.539, 18.527], [1.275, 8.576, 23.083], [10.019, 5.817, 24.849], [3.026, 9.692, 23.38], [4.747, 4.504, 12.121], [0.444, 3.743, 16.765], [9.827, 10.24, 17.743], [1.389, 7.605, 19.808], [7.358, 1.221, 13.417], [6.808, 3.409, 17.081], [10.347, 3.713, 19.214], [8.875, 8.611, 11.51], [9.186, 7.016, 13.243], [2.765, 7.766, 13.503], [1.046, 2.51, 12.037], [10.258, 4.818, 14.316], [6.25, 7.665, 17.095], [0.049, 6.178, 16.366], [5.31, 1.837, 18.874], [0.934, 9.935, 19.34], [0.781, 9.462, 12.09], [0.611, 1.163, 13.168], [9.347, 1.633, 14.417], [4.259, 3.782, 13.862], [8.84, 3.407, 15.574], [9.522, 7.299, 20.629], [2.39, 1.666, 14.756], [1.272, 0.314, 16.703], [3.482, 3.431, 16.784], [3.388, 5.791, 17.349], [8.221, 5.595, 16.024], [4.963, 1.282, 15.312], [3.217, 9.663, 14.824], [7.099, 6.569, 14.241]]}, "structure_after_r2SCAN": {"cell_angstrom": [10.5, 10.5, 30.0], "elements": "O O Si O O O O Si Si O O Si O O O Si O O Si Si Si O O Si O O O Si O O Si Si O O O O O Si Si O O O Si Si O O Si O O Si O O O O O O O O O Si O Si Si O O O O Si Si O O Si O Hf O Hf O Hf Hf O O Hf Hf O O O O Hf O O O O O O O Hf O Hf O Hf O Hf O O Hf O O Hf O O O Hf O Hf O O O O O Hf O O O Hf O O O O Hf Hf O Hf Hf Hf O O O Hf O O O O O Hf Ce O Ce Ce Ca O Ce Ca O Ca O O O Ca O O O Ce O O Ce O O O O Ca O O O Ca", "tags": "011101000101001110010010000011001100010010101110111010100001101011110111112211121121222211222112111112122111222222221111121112121221121222211222111111111111111111111111111111", "positions_angstrom": [[2.293, 9.936, 7.066], [7.976, 0.581, 9.624], [5.623, 7.7, 11.936], [2.822, 5.331, 10.634], [10.026, 10.475, 7.271], [1.154, 6.344, 12.312], [7.614, 9.796, 5.962], [3.198, 8.731, 6.471], [0.568, 2.601, 8.539], [7.398, 3.086, 14.466], [9.346, 1.275, 5.174], [4.306, 10.438, 11.386], [1.461, 1.271, 8.547], [9.196, 4.045, 5.306], [7.022, 4.943, 12.484], [6.993, 6.442, 9.497], [6.975, 8.293, 12.528], [6.15, 9.936, 8.118], [1.002, 10.329, 7.965], [8.065, 4.388, 11.382], [3.392, 6.002, 7.348], [3.493, 7.612, 7.624], [9.576, 4.803, 11.766], [0.441, 7.893, 5.671], [5.853, 1.203, 6.156], [0.282, 7.858, 7.313], [1.754, 5.787, 7.414], [6.083, 5.442, 6.613], [8.096, 7.551, 9.671], [5.649, 0.412, 10.651], [0.398, 6.431, 8.123], [9.341, 2.633, 6.095], [7.523, 4.937, 9.955], [4.07, 3.198, 10.443], [2.081, 8.043, 5.399], [0.166, 2.857, 6.997], [4.703, 9.292, 5.99], [3.068, 4.075, 9.571], [6.062, 10.117, 6.501], [10.09, 9.16, 5.09], [3.962, 0.797, 12.7], [6.029, 2.026, 8.617], [7.12, 9.05, 17.809], [9.2, 10.286, 5.866], [0.813, 9.466, 9.364], [1.576, 3.711, 9.103], [1.828, 9.359, 10.624], [9.614, 5.577, 7.527], [9.363, 0.618, 11.729], [3.931, 0.727, 14.372], [9.82, 2.423, 9.552], [6.267, 6.156, 8.056], [4.839, 6.686, 12.962], [4.55, 5.86, 6.146], [3.053, 10.401, 10.374], [10.116, 6.56, 5.159], [7.469, 5.895, 5.84], [5.995, 3.833, 6.617], [8.076, 2.392, 7.074], [6.418, 0.585, 9.24], [4.52, 8.909, 11.867], [9.087, 5.544, 5.951], [8.861, 1.59, 10.548], [3.85, 4.76, 8.317], [2.447, 7.84, 10.622], [2.428, 7.127, 15.462], [5.726, 6.798, 10.557], [1.679, 6.443, 10.795], [6.465, 2.39, 7.099], [7.938, 2.73, 11.329], [0.47, 6.423, 9.719], [10.221, 5.741, 12.964], [6.972, 4.662, 21.172], [8.687, 8.869, 20.464], [5.337, 0.665, 22.824], [8.829, 1.927, 24.403], [1.555, 5.752, 18.648], [2.248, 2.339, 16.734], [5.503, 3.268, 20.361], [7.075, 3.078, 24.832], [5.671, 5.268, 18.906], [7.216, 5.662, 17.448], [10.575, 4.513, 23.3], [9.565, 1.751, 17.124], [5.337, 5.915, 22.818], [10.582, 0.637, 24.777], [1.826, 0.67, 22.819], [5.331, 7.175, 24.4], [1.985, 2.169, 18.731], [3.264, 7.941, 18.011], [10.585, 8.328, 24.83], [8.833, 8.643, 23.016], [5.334, 8.642, 23.011], [3.61, 9.979, 21.101], [10.938, 2.068, 20.777], [5.33, 1.927, 24.403], [6.851, 1.911, 21.097], [5.407, 6.271, 20.753], [6.03, 9.516, 18.927], [8.994, 1.527, 20.983], [7.546, 10.409, 16.968], [1.827, 1.928, 24.401], [8.757, 2.915, 19.455], [1.826, 3.394, 23.01], [1.828, 7.178, 24.396], [10.187, 10.024, 21.231], [10.404, 4.653, 21.092], [7.671, 1.723, 18.107], [7.086, 0.637, 24.774], [5.329, 3.389, 23.008], [3.579, 5.885, 24.762], [10.582, 9.765, 23.303], [8.825, 5.921, 22.819], [3.578, 4.508, 23.297], [8.827, 3.394, 23.012], [1.821, 5.918, 22.816], [8.683, 0.371, 19.394], [4.157, 4.614, 21.056], [0.566, 8.432, 16.91], [5.638, 3.363, 15.561], [3.758, 7.296, 20.624], [3.579, 8.325, 24.828], [3.992, 1.896, 20.625], [5.467, 0.283, 20.498], [8.844, 5.428, 18.672], [7.08, 5.885, 24.776], [7.287, 7.233, 20.632], [7.079, 8.327, 24.833], [2.501, 8.83, 16.494], [7.085, 9.76, 23.305], [8.837, 0.67, 22.821], [2.159, 0.925, 20.548], [8.746, 5.77, 20.647], [7.078, 4.512, 23.302], [7.103, 9.836, 21.288], [10.577, 3.079, 24.83], [3.579, 0.636, 24.77], [8.831, 7.175, 24.404], [3.578, 3.077, 24.828], [5.783, 5.351, 15.921], [8.603, 8.599, 18.449], [1.832, 8.645, 23.006], [10.576, 5.886, 24.772], [3.582, 9.761, 23.303], [4.854, 4.549, 12.047], [0.864, 3.76, 16.712], [10.325, 10.274, 17.744], [1.902, 7.634, 19.866], [7.667, 1.184, 13.501], [7.222, 3.418, 17.035], [10.911, 3.793, 19.195], [8.961, 8.573, 11.43], [9.307, 7.028, 13.205], [2.856, 7.866, 13.415], [1.328, 2.634, 11.816], [10.585, 4.866, 14.248], [6.729, 7.657, 17.034], [0.413, 6.198, 16.384], [5.804, 1.817, 18.844], [1.478, 9.91, 19.3], [1.194, 9.517, 12.089], [0.948, 1.293, 12.98], [9.745, 1.676, 14.278], [4.61, 3.789, 13.81], [9.264, 3.423, 15.514], [10.049, 7.356, 20.511], [2.667, 1.706, 14.718], [1.74, 0.305, 16.706], [3.931, 3.369, 16.719], [3.798, 5.766, 17.298], [8.601, 5.59, 15.94], [5.343, 1.285, 14.916], [3.535, 9.687, 14.786], [7.252, 6.57, 14.28]]}, "run_times": ["melt and quench of 2 cells with the learned potential PET-MAD, 64 runs (174 atoms): 2,897 to 6,172 s each on 4 vCPUs (AMD EPYC, Intel Xeon).", "r²SCAN relaxation, 128 runs (174 atoms): 492 to 6,508 s each on 16 vCPUs (AMD EPYC, Intel Xeon).", "HSE06 single point, 3 runs (174 atoms): 1,021 to 1,399 s each on 16 vCPUs (Intel Xeon)."]}